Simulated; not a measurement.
{"formula": "Cd2Sn2Sb3P", "space_group": "C2", "property": "Seebeck coefficient against doping and temperature", "of": {"carriers": "electrons"}, "method": {"name": "Boltzmann equation at a constant relaxation time, on HSE06's bands with spin–orbit coupling, as our own script fitted them to its levels and r²SCAN's", "program": "The DFT code and BoltzTraP2 26.3.1", "known_error": "In our tests on five undoped semimetals at 300 K, it had the wrong sign in two, and missed the measured coefficients by 8 to 79 μV/K, while it gave another, Fe₂VAl, a false gap of about 1 eV. In later tests with the DFT code on ScAs and WSi₂, whose bands overlap by over 1 eV, it had the right signs, and missed their small coefficients by up to 7 μV/K. In our tests on 16 doped crystals with gaps under 1 eV in r²SCAN, it missed 66 measured coefficients by 20 μV/K in the median, and nine in ten by under 70."}, "notes": ["BoltzTraP2 interpolated the bands from 341 k-points that symmetry leaves distinct, and misses further points near the edges by about 3 meV.", "The undoped values hang on the gap, and the coefficient above all on the assumption that electrons and holes have the same relaxation time. At 300 K they hold only for a perfect crystal, since a real one's defects can outnumber so few carriers.", "Each mass is that of one parabolic band with as many electrons and the same conductivity or Seebeck coefficient. Those are of the electrons alone, and count the undoped crystal's own among them.", "The values without an axis are for grains of all orientations side by side. In so low a symmetry the axes are the conductivity's principal ones, which are found anew at each doping and temperature.", "While one sign of carrier conducts, the coefficient depends on how the relaxation time changes with energy, and not on its length. The second set of values has scattering in proportion to the density of states, which in doped crystals missed measurements by more, nearly always falling short, and sometimes had the wrong sign.", "Doping only moves the Fermi level in the static crystal's bands, which is crude at 10²¹ per cm³. Phonon drag and polarons are left out, and whether the crystal can be so doped or so heated isn't calculated."], "caution": "Some of these results are doubtful; see the notes after them.", "structure": {"cell": {"a": 13.976, "b": 6.402, "c": 6.34, "beta": 116.14}, "sites": [["Cd", "4c", 0.1145, 0, 0.841], ["Sn", "4c", 0.121, 0.4638, 0.3845], ["Sb", "2a", 0, 0.7268, 0], ["Sb", "4c", 0.2497, 0.7253, 0.758], ["P", "2b", 0, 0.2407, 0.5]], "relaxed_in": "r²SCAN+rVV10", "starting_structure": "a calculated one from the Open Quantum Materials Database"}, "values": {"net_doping_per_cm3": [1e+18, 1e+19, 1e+20, 1e+21], "seebeck_coefficient_microvolt_per_K": {"300 K": [-101, -38, null, null], "600 K": [-175, -84, null, null], "900 K": [-157, -144, null, null]}, "seebeck_coefficient_with_scattering_by_density_of_states_microvolt_per_K": {"300 K": [-50, 0, null, null], "600 K": [-107, -1, null, null], "900 K": [-117, -21, null, null]}, "seebeck_coefficient_by_axis_microvolt_per_K": {"best conducting": {"300 K": [-103, -38, null, null], "600 K": [-174, -83, null, null], "900 K": [-145, -141, null, null]}, "second": {"300 K": [-99, -38, null, null], "600 K": [-175, -87, null, null], "900 K": [-163, -152, null, null]}, "third": {"300 K": [-101, -37, null, null], "600 K": [-176, -83, null, null], "900 K": [-168, -140, null, null]}}, "conductivity_over_relaxation_time_1e18_per_ohm_m_s": {"300 K": [0.59, 3.3, null, null], "600 K": [0.52, 3.0, null, null], "900 K": [0.75, 2.6, null, null]}, "conductivity_over_relaxation_time_by_axis_1e18_per_ohm_m_s": {"best conducting": {"300 K": [0.71, 3.9, null, null], "600 K": [0.63, 3.7, null, null], "900 K": [0.91, 3.2, null, null]}, "second": {"300 K": [0.56, 3.1, null, null], "600 K": [0.49, 2.9, null, null], "900 K": [0.7, 2.5, null, null]}, "third": {"300 K": [0.51, 2.8, null, null], "600 K": [0.45, 2.6, null, null], "900 K": [0.63, 2.2, null, null]}}, "undoped_seebeck_coefficient_microvolt_per_K": {"300 K": -341, "600 K": -175, "900 K": -125}, "undoped_seebeck_coefficient_with_scattering_by_density_of_states_microvolt_per_K": {"300 K": -452, "600 K": -214, "900 K": -140}, "undoped_seebeck_coefficient_by_axis_microvolt_per_K": {"best conducting": {"300 K": -271, "600 K": -149, "900 K": -105}, "second": {"300 K": -371, "600 K": -181, "900 K": -132}, "third": {"300 K": -414, "600 K": -206, "900 K": -146}}, "undoped_conductivity_over_relaxation_time_1e18_per_ohm_m_s": {"300 K": 0.0044, "600 K": 0.15, "900 K": 0.6}, "undoped_conductivity_over_relaxation_time_by_axis_1e18_per_ohm_m_s": {"best conducting": {"300 K": 0.0055, "600 K": 0.19, "900 K": 0.74}, "second": {"300 K": 0.0041, "600 K": 0.14, "900 K": 0.56}, "third": {"300 K": 0.0036, "600 K": 0.13, "900 K": 0.49}}, "undoped_carriers_of_each_sign_per_cm3": {"300 K": 5600000000000000.0, "600 K": 2.5e+17, "900 K": 1.3e+18}, "fermi_level_above_the_conduction_band_bottom_eV": {"300 K": [0.08, 0.3, null, null], "600 K": [0.05, 0.27, null, null], "900 K": [0.04, 0.22, null, null]}, "conductivity_mass_in_electron_masses": {"300 K": [0.047, 0.086, null, null], "600 K": [0.057, 0.092, null, null], "900 K": [0.077, 0.11, null, null]}, "seebeck_mass_in_electron_masses": {"300 K": [0.037, 0.059, null, null], "600 K": [0.042, 0.068, null, null], "900 K": [0.059, 0.091, null, null]}, "highest_power_factor_over_relaxation_time_1e10_W_per_m_K2_s": {"300 K": 1.9, "600 K": 8.0, "900 K": 21}, "doping_at_that_power_factor_per_cm3": {"300 K": 5e+19, "600 K": 6e+19, "900 K": 9e+19}, "seebeck_coefficient_at_that_power_factor_microvolt_per_K": {"300 K": -47, "600 K": -90, "900 K": -131}, "with_a_coefficient_of_at_least_100_microvolt_per_K": {"highest_power_factor_over_relaxation_time_1e10_W_per_m_K2_s": {"300 K": 0.65, "600 K": 1.9}, "doping_at_that_power_factor_per_cm3": {"300 K": 5e+17, "600 K": 5e+18}, "seebeck_coefficient_at_that_power_factor_microvolt_per_K": {"300 K": -143, "600 K": -101}}, "gap_of_these_bands_eV": 0.26}, "ground_state": {"method": "r²SCAN+rVV10", "program": "dft", "energy_above_hull_meV_per_atom": 17, "magnetic_order": "none"}, "notes_on_the_results": {"notes": ["The bands are r²SCAN's, corrected by a fit to HSE06's own levels at 61 k-points. Near the edges the fit misses a point that is left out of it by about 18 meV, on average.", "The bands have a gap of 0.26 eV, against a gap of 0.04 eV in r²SCAN with spin–orbit coupling. HSE06 was made self-consistent on a thin k-mesh, which can widen a narrow gap by about 0.05 eV.", "Within 0.3 eV of their bottom, the conduction bands have minima at Γ (one valley).", "The undoped crystal's own electrons and holes change the coefficient by 10 μV/K or more up to 10¹⁸ per cm³ at 900 K, and the second set's often at heavier doping and lower temperature too. Those values hang on the gap, and on giving electrons and holes the same relaxation time.", "A null Seebeck coefficient at one doping is where the Fermi level would lie over 0.5 eV beyond the gap, which wasn't calculated.", "The highest power factor is sought among the dopings of 10¹⁷ to 10²¹ per cm³ that give the coefficient the carriers' own sign, and leave the Fermi level within 0.5 eV of the gap. At 300, 600 and 900 K it is still rising at one of those limits. At 300 and 600 K its coefficient is under 100 μV/K in size, so the carriers' own conduction of heat would leave a poor thermoelectric.", "The remaining notes are on the crystal's structure and ground state.", "In r²SCAN+rVV10, a gap as narrow as this crystal's is often half the real one, or less."]}, "run_times": {"this_property": ["r²SCAN single point, 2 runs (8 atoms): 19 s (36 k-points) and 27 s (360 k-points) on 4 vCPUs.", "r²SCAN single point with band energies, 3 runs (8 atoms, 200 k-points): from 32 s (bands at 5 k-points) to 1.8 min (bands at 242 k-points) on 4 vCPUs (Intel Xeon), summing to 3.0 min.", "r²SCAN+SOC single point with band energies, 7 runs (8 atoms, 200 k-points): from 45 s (bands at 7 k-points) to 83 s (bands at 78 k-points) on 16 vCPUs (AMD EPYC), summing to 7.2 min.", "Gaussian-process model of a hybrid's correction to the bands, 5 runs: 1 to 2 s each on 4 vCPUs (AMD EPYC), summing to 7 s.", "HSE06+SOC single point with band energies, 4 runs (8 atoms, 16 k-points, light settings): from 3.3 min (bands at 12 k-points) to 5.6 min (bands at 18 k-points) on 16 vCPUs (AMD EPYC), summing to 17 min.", "BoltzTraP2, band interpolation and Boltzmann transport (8 atoms, 10 bands, 341 irreducible k-points): 12 s on 4 vCPUs (AMD EPYC).", "BoltzTraP2, band interpolation and search for valleys (8 atoms, 10 bands, 341 irreducible k-points): 11 s on 4 vCPUs (AMD EPYC).", "Together these used 6.6 vCPU-hours."]}}